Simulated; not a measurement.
{"formula": "LaCu2ScO2Se2", "space_group": "P4mm", "property": "second-order optical susceptibility", "method": {"name": "r²SCAN perturbation theory to third order, for the electrons at low frequency with the ions held", "program": "The DFT code, with our own scripts for the figures over directions", "known_error": "In our tests on CdTe, ZnGeP₂, GaAs and ZnO, whose gaps in r²SCAN are under 1.5 eV, the largest entries were 1.2, 1.2, 1.35 and 3.2 times those measured with infrared light (ZnO's by Zu et al., arXiv:2304.14532), and a smaller entry was far rougher."}, "notes": ["The response has local fields but no excitons, and keeps r²SCAN's own gap, which is about 1.1 eV on its k-mesh, though a mesh can miss the band edges.", "d is half of χ⁽²⁾, in Voigt's notation with x, y and z along a, b and c. Symmetry, and Kleinman's at low frequency, gives the entries that aren't listed, and all change sign in the inverted crystal.", "A powder's d is Kurtz and Perry's root mean square over orientations, which ignores phase matching. The largest d is a size, without its sign.", "Copper's filled 3d levels lie too high in r²SCAN, which often makes the gap far too narrow, so the electrons' response may be several times too large.", "The remaining notes are on the crystal's structure and ground state.", "r²SCAN binds monovalent Cu in oxides too weakly against divalent Cu and the metal, by about 0.1 eV for each Cu atom in our test against measurement. So it makes Cu₂O unstable against CuO and Cu, though the real one is stable.", "r²SCAN puts Cu's and Ag's filled d levels too high, so such a compound's gap is typically 0.6 to 1.1 eV too narrow, and can close."], "caution": "The crystal's structure or ground state is in some doubt; see the notes after the results.", "structure": {"cell": {"a": 3.876, "c": 8.786}, "sites": [["La", "1a", 0, 0, 0], ["Cu", "2c", 0.5, 0, 0.3699], ["Sc", "1b", 0.5, 0.5, 0.7463], ["O", "2c", 0.5, 0, 0.8433], ["Se", "1a", 0, 0, 0.5428], ["Se", "1b", 0.5, 0.5, 0.1851]], "relaxed_in": "r²SCAN", "starting_structure": "a calculated one from the Open Quantum Materials Database"}, "values": {"powder_d_pm_per_V": 28.0, "largest_d_with_pump_and_harmonic_polarised_alike_pm_per_V": 33.1, "light_polarised_for_that_d": "at θ = 54° from z, at any φ", "d_pm_per_V": {"d31": -27.9, "d33": -4.48}, "refractive_indices_for_light_polarised": {"across c": 2.923, "along c": 2.708}, "miller_ratio_pm_per_V": 0.077}, "ground_state": {"method": "r²SCAN", "program": "dft", "energy_above_hull_meV_per_atom": 101, "magnetic_order": "none"}, "notes_on_the_results": {"notes": ["Miller's ratio is the powder's d over the cube of the mean linear susceptibility. The run bounds its own numerical error at 0.04 pm/V in an entry of d.", "The remaining notes are on the crystal's structure and ground state.", "In a separate calculation of its elastic constants at 0 K, a strain lowered the structure's energy, so it came out mechanically unstable. These values are for it undistorted."]}, "run_times": {"this_property": ["r²SCAN DFPT Raman tensors and χ⁽²⁾ with their ground state (8 atoms, 108 k-points, 500-point k-mesh for the density and further k-points of its own for the field's response): 3.4 min on 16 vCPUs (Intel Xeon)."]}}